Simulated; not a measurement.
{"formula": "Pb(NH3)2Br2", "space_group": "C2/m", "property": "refractive index and optical absorption", "method": {"name": "r²SCAN with spin–orbit coupling, by independent particles, with the shift that would give HSE06's gap without the coupling, and without excitons, local fields or phonons", "program": "dft", "known_error": "In our tests it missed 15 measured gaps of compounds of Tl, Pb or Bi by 0.4 eV on average, mostly too low, and eight refractive indices were 4% too high."}, "notes": ["Each transition is smeared by 0.1 eV, which limits how well an onset is placed.", "Local fields would lower the index and the absorption most for light polarised perpendicular to its chains.", "In our tests on five halides of Tl or Pb, HSE06's gap with the coupling was 0.4 to 1.0 eV narrower than the measured one.", "The remaining notes are on the crystal's structure and ground state.", "Without spin–orbit coupling, the gap in r²SCAN+rVV10 of a halide of Tl or Pb is typically about 10% too narrow.", "With spin–orbit coupling a gap in r²SCAN+rVV10 is usually too narrow, so it needn't be nearer the real one than the gap without."], "values": {"refractive_index_at_long_wavelengths": 1.87, "electronic_permittivity": 3.49, "refractive_index_at_589_nm": 1.94, "refractive_index_at_589_nm_by_polarisation": {"at 42° from c": 1.78, "at 35° from a": 2.0, "along b": 2.03}, "birefringence_at_long_wavelengths": 0.203, "birefringence_at_589_nm": 0.25, "abbe_number": 15, "onset_of_direct_absorption_at_1_per_μm_eV": 3.78, "onset_above_band_gap_eV": 0.24, "onset_of_direct_absorption_at_10_per_μm_eV": 3.94, "direct_absorption_at_589_nm_per_μm": 0, "efficiency_of_an_ideal_solar_cell_0.5_μm_thick_by_direct_absorption_percent": 0.3}, "structure": {"cell": {"a": 13.657, "b": 4.434, "c": 6.071, "beta": 97.42}, "sites": [["Pb", "2a", 0, 0, 0], ["N", "4i", 0.1381, 0, 0.349], ["H", "4i", 0.2048, 0, 0.2908], ["H", "8j", 0.1353, 0.1832, 0.449], ["Br", "4i", 0.3835, 0, 0.1882]], "relaxed_in": "r²SCAN+rVV10", "starting_structure": "a guess, made by putting other elements into another crystal's structure, and relaxing or resizing it with learned potentials"}, "ground_state": {"method": "r²SCAN+rVV10", "program": "dft", "energy_above_hull_meV_per_atom": 0, "magnetic_order": "none"}, "notes_on_the_results": {"notes": ["Every transition is moved up by 0.55 eV, which without the coupling would make the least direct gap 4.24 eV, as in HSE06. The coupling narrows r²SCAN's least direct gap by 0.45 eV, to 3.24 eV, which the shift makes 3.78 eV. It narrows r²SCAN's band gap by 0.46 eV, and the same change turns the 4.01 eV in HSE06 into 3.55 eV.", "The polarisations' onsets lie close together: their spread, from where one reaches 1 per μm to where all do, is 0.01 eV.", "Up to 11 eV, the mean ε₂, smoothed by 0.1 eV, has peaks of 3.0 at 4.4 eV, 6.1 at 5.6 eV and 3.7 at 6.5 eV.", "Without the coupling, by the same functional and shift, absorption would reach 1 per μm at 4.24 eV, which is 0.23 eV above its band gap of 4.01 eV; the spread between polarisations would be 0.46 eV; the index at 589 nm would be 1.90; the Abbe number would be 19.8; a film's efficiency would be 0.0%."]}, "run_times": {"this_property": ["r²SCAN single point, 2 runs (11 atoms): 5 s (50 k-points) and 10 s (240 k-points) on 4 vCPUs (AMD EPYC).", "r²SCAN single point with band energies (11 atoms, 50 k-points, bands at 103 k-points): 12 s on 16 vCPUs (Intel Xeon).", "r²SCAN single point with band energies (11 atoms, 50 k-points, bands at 36 k-points): 7 s on 4 vCPUs (AMD EPYC).", "HSE06 single point with band energies (11 atoms, 36 k-points, bands at 5 k-points): 9 s on 16 vCPUs (Intel Xeon).", "r²SCAN+SOC single point with band energies (11 atoms, 50 k-points, with a search for the band edges over many further k-points): 8 s on 16 vCPUs (AMD EPYC).", "r²SCAN+SOC single point with independent-particle optics (11 atoms, 135 k-points, 3,645-point k-mesh for the optics, 120 bands): 2.8 min on 16 vCPUs (AMD EPYC).", "r²SCAN single point with independent-particle optics (11 atoms, 135 k-points, 3,645-point k-mesh for the optics, 60 bands): 42 s on 16 vCPUs (AMD EPYC).", "r²SCAN single point with independent-particle optics (11 atoms, 100 k-points, 60 bands, k·p interpolation between the k-points): 24 s on 4 vCPUs (AMD EPYC).", "Together these used 66 vCPU-minutes."]}}